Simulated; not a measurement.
{"formula": "ZrNBr", "space_group": "R-3m", "property": "point defect", "of": {"defect": "C on N's site"}, "method": {"name": "HSE06 supercell at one k-point, with the atoms held where r²SCAN+rVV10 left them after a search in PBEsol, and corrected for its size", "program": "VASP 6.6.1, with our DFT code for the band gap and the permittivities, and pydefect 0.10.1 for the correction"}, "notes": ["Charges from +3 to −1 were calculated, in a supercell of 48 atoms whose images lie 9.6 Å apart. There, at one mean-value k-point, away from Γ, VASP relaxed 15 defect structures with PBEsol, and then, with r²SCAN+rVV10, the best at each charge that the defect held. A relaxation stops, often at its first step in the second functional, once it is predicted to gain under 4 meV more in the first or 8 meV in the second, and that gain is counted. One that runs out of steps may have up to 50 meV left. The size correction (after Kumagai and Oba) uses a static permittivity of 5.9 to 14.4 by axis.", "VASP then ran HSE06 on six of the defect's structures and on the perfect cell, with the atoms held. Those are the states that were stable in r²SCAN or might become so, and the hybrid hasn't tested any other charge. The valence-band top is the perfect cell's highest level, moved by r²SCAN's step from its k-point to the true top, and the gap of 2.4 eV is HSE06's by our DFT code.", "Only the nearest neighbours are listed, so longer bonds may be left out.", "The remaining notes are on the crystal's structure and ground state.", "The gap in r²SCAN+rVV10 is typically 20 to 30% too narrow, by our tests."], "caution": "Some of these results are doubtful; see the notes after them.", "structure": {"cell": {"a": 3.641, "c": 29.342}, "sites": [["Zr", "6c", 0, 0, 0.1224], ["N", "6c", 0, 0, 0.1961], ["Br", "6c", 0, 0, 0.3884]], "relaxed_in": "r²SCAN+rVV10", "starting_structure": "a calculated one from the Materials Project"}, "values": {"host_band_gap_eV": 2.37, "stable_charges": [3, 2, 1, -1], "transition_levels": [{"charges": "+3/+2", "above_valence_band_eV": 0.32, "below_conduction_band_eV": 2.05}, {"charges": "+2/+1", "above_valence_band_eV": 0.95, "below_conduction_band_eV": 1.42}, {"charges": "+1/-1", "above_valence_band_eV": 0.96, "below_conduction_band_eV": 1.4}]}, "ground_state": {"method": "r²SCAN+rVV10", "program": "our DFT code", "energy_above_hull_meV_per_atom": 0, "magnetic_order": "none"}, "notes_on_the_results": {"notes": ["As the Fermi level rises through the gap, the defect's charge goes from +3 to +2, then +1, then −1. (+3/+2) lies 0.32 eV above the valence-band top and 2.05 eV below the conduction-band bottom. (+2/+1) lies 0.95 eV above the valence-band top and 1.42 eV below the conduction-band bottom. (+1/−1) lies 0.96 eV above the valence-band top and 1.40 eV below the conduction-band bottom. It takes more than one electron at once (negative U), and there the charge 0 lies 0.11 eV higher.", "Counting from the valence-band top, the study from r²SCAN+rVV10's energies, in the same gap, has (+3/+2) at 0.25 eV; (+2/0) at 0.89 eV; (0/−1) at 0.90 eV.", "At a charge of −1, it has 4 Zr at 2.15 Å, where N had 4 Zr at 2.15 Å. At a charge of +1, it has 1 N at 1.57 Å and 2 Zr at 2.13 to 2.23 Å, where N had 4 Zr at 2.15 Å (of which 2 Zr are now 2.41 Å away), and lies 0.6 Å off the site. At a charge of +2, with one unpaired electron and 59% of the atoms' spin on one C and one N, it has 1 N at 1.42 Å and 2 Zr at 2.18 to 2.24 Å, where N had 4 Zr at 2.15 Å (of which 2 Zr are now 2.51 Å away), and lies 0.7 Å off the site. At a charge of +3, it has 1 N at 1.32 Å and 2 Zr at 2.23 Å, where N had 4 Zr at 2.15 Å (of which 2 Zr are now 2.61 Å away), and lies 0.7 Å off the site, and one N atom has moved 0.7 Å towards the defect's site.", "At a charge of +3, HSE06 leaves a force of 0.8 eV/Å, net of any in the perfect cell, on an atom, so that state might gain up to some tenths of an eV by relaxing."], "on_the_method": {"known_error": "Only two deep acceptors' levels were checked, which were 0.06 and 0.13 eV deeper than measured."}}, "run_times": {"this_property": ["Our DFT code, r²SCAN single point, 2 runs (6 atoms): 6 s (100 k-points) and 9 s (432 k-points) on 4 vCPUs (AMD EPYC).", "Our DFT code, r²SCAN single point with band energies, 2 runs (6 atoms, 100 k-points): 7 s (bands at 33 k-points) and 8 s (bands at 81 k-points) on 4 vCPUs (AMD EPYC).", "Our DFT code, HSE06 single point with band energies (6 atoms, 100 k-points, bands at 1 k-point): 21 s on 16 vCPUs (AMD EPYC).", "Our DFT code, r²SCAN single point with band energies (6 atoms, 169 k-points, bands at 4 k-points): 6 s on 4 vCPUs (AMD EPYC).", "Our DFT code, r²SCAN DFPT Γ-point phonons, permittivity and Born charges with their ground state (6 atoms, 169 k-points, further k-points of its own for the field's response): 14 s on 16 vCPUs (AMD EPYC).", "pydefect, finite-size charge corrections, 26 runs: 2 to 5 s each on 4 vCPUs (AMD EPYC), summing to 70 s.", "Its runs, timed or not, include those on the perfect crystal, and the semilocal search for the defect's structures."]}}